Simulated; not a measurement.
{"formula": "RbKGeBr4", "space_group": "I4mm", "property": "refractive index and optical absorption", "method": {"name": "r²SCAN+rVV10 by independent particles, moved to HSE06's gap, without excitons, local fields, phonons or spin–orbit coupling", "program": "dft", "known_error": "In our tests on 54 crystals with direct gaps over 1.2 eV, it missed the refractive index measured below the gap by 3% on average, while Abbe numbers were about a quarter too high, and absorption near the edge was often only half the measured."}, "notes": ["The onsets share the error of HSE06's gap. In our tests on 31 oxides and halides of Zn, Cd, Ga, In, Ge, Sn or Sb, HSE06's gap was nearly always narrower than the measured one, by 0.55 eV on average.", "Coordinates of k are in the reciprocal axes of the conventional cell.", "The remaining notes are on the crystal's structure and ground state.", "The gap of a halide in r²SCAN+rVV10 is typically 25 to 35% too narrow, by our tests."], "caution": "Some of these results are doubtful; see the notes after them.", "structure": {"cell": {"a": 5.393, "c": 16.802}, "sites": [["Rb", "2a", 0, 0, 0], ["K", "2a", 0, 0, 0.2775], ["Ge", "2a", 0, 0, 0.6407], ["Br", "2a", 0, 0, 0.4701], ["Br", "2a", 0, 0, 0.8025], ["Br", "4b", 0, 0.5, 0.1418]], "relaxed_in": "r²SCAN+rVV10", "starting_structure": "a calculated one from the Alexandria database"}, "values": {"refractive_index_at_long_wavelengths": 2.21, "electronic_permittivity": 4.9, "refractive_index_at_589_nm": 2.28, "refractive_index_at_589_nm_by_polarisation": {"across c": 2.41, "along c": 2.03}, "birefringence_at_long_wavelengths": 0.401, "birefringence_at_589_nm": 0.385, "abbe_number": null, "onset_of_direct_absorption_at_1_per_μm_eV": 1.54, "onset_above_band_gap_eV": 0.0, "onset_of_direct_absorption_at_10_per_μm_eV": 1.87, "direct_absorption_at_589_nm_per_μm": 11, "efficiency_of_an_ideal_solar_cell_0.5_μm_thick_by_direct_absorption_percent": 31.4}, "ground_state": {"method": "r²SCAN+rVV10", "program": "dft", "energy_above_hull_meV_per_atom": 46, "magnetic_order": "none"}, "notes_on_the_results": {"notes": ["Every transition is moved up by 0.36 eV, which makes the least direct gap 1.54 eV, as in HSE06. That is also its band gap.", "The transition across r²SCAN+rVV10's least direct gap, at the zone-boundary point k = (0.5, 0.5, 0), is allowed: its Kane energy 2|p|²/m is 4.51 eV, as a mean over polarisations (6.8 across c and 0.00 along c). Another strong transition lies only 0.08 eV higher, and isn't counted.", "Some polarisation reaches 1 per μm at 1.54 eV, and at 3.11 eV all of them do, a spread of 1.57 eV. By axis, it is first reached at 1.54 eV across c and 3.11 eV along c.", "Up to 9 eV, the mean ε₂, smoothed by 0.1 eV, has peaks of 2.8 at 1.8 eV, 4.5 at 3.1 eV, 3.9 at 5.4 eV and 3.5 at 8.0 eV.", "Light of 589 nm lies above the direct gap, so the index there is the real part of a complex one, which we haven't tested and which can change fast with the wavelength. The mean index doesn't rise from 656 nm to 486, where it is 2.36 and 2.27, so it has no Abbe number.", "The mean indices, the absorption, its onsets and the efficiency are from n and k averaged over the three principal polarisations, whose permittivities are the eigenvalues of the complex tensor. The electronic permittivity is the mean of those eigenvalues in the static limit, and so needn't be the mean index squared. At 589 nm the three polarisations have indices of 2.03, 2.41 and 2.41, and coefficients 4πk/λ of under 0.01, 16 and 16 per μm. Where the polarisations differ much, a real film or powder can be far from their mean, depending on its grains' size and orientation.", "Sunlight (AM1.5G) offers 27.5 mA/cm² above the band gap of 1.54 eV, of which a film 500 nm thick on a mirror, with no reflection at its front, absorbs 27.4. With only the radiative loss of a perfect absorber with that gap, a film's efficiency would be 31.4%.", "Spin–orbit coupling, which is left out, narrows the band gap by 0.07 eV, and may move the onsets by as much."]}, "run_times": {"this_property": ["HSE06 single point with band energies (7 atoms, 75 k-points, bands at 2 k-points): 21 s on 16 vCPUs (Intel Xeon).", "r²SCAN+rVV10 single point with independent-particle optics (7 atoms, 64 k-points, 73 bands, k·p interpolation between the k-points): 47 s on 4 vCPUs (Intel Xeon).", "r²SCAN+rVV10 single point with independent-particle optics (7 atoms, 64 k-points, 1 k-point for the optics, 13 empty bands): 33 s on 4 vCPUs (Intel Xeon).", "Together these used 11 vCPU-minutes."]}}